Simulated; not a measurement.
{"formula": "FeCoGe4", "space_group": "Cmmm", "property": "orbital make-up of the electronic states", "method": {"name": "r²SCAN, with Löwdin's projections of the states", "program": "our DFT code", "known_error": "In our tests on 61 crystals, our DFT code and VASP agreed within 0.05 eV on a centre and 1 point on a share nine times in ten, but another choice of orbitals often changes a share by 10 to 60% of itself, and typically moves a centre by 0.1 eV, or by 0.3 for an early metal's d and 0.7 for a metal's p."}, "notes": ["Our DFT code projects the states on free atoms' orbitals, made orthogonal by Löwdin's method, and our own script averages over energy, so counts and shares are approximate.", "A shell's centre is the mean energy of the middle 80% of its filled states, over all its element's atoms, and its marks are the means around their 10% and 90% points. Its count includes its share of the bonds, so a formally empty shell has one too.", "Energies are from the Fermi level, and states are counted down to −12 eV, or −17 for Ge 4s and Ge 4p. A shell may have gaps between its marks, so its centre is a mean and needn't be a level. Weight in a distant band can pull a mark far out, and the centre too.", "Densities of states are of both spins, and are converged to about 5%, except beside narrow peaks and in dips. Those at the Fermi level are averaged over about 0.1 eV, so beside a steep edge they take in its tail.", "The rest of the states lies in shells that aren't named, such as most elements' outer s, or in no orbital, as between the atoms. Most metals' empty p shells aren't projected on, so their neighbours' counts and shares take in part of that weight.", "The remaining notes are on the crystal's structure and ground state.", "r²SCAN puts the magnetic metals Cr, Fe and Co too low in energy beside many of their compounds, so one that has been made can seem unstable, most of all where that element is among its competing phases.", "r²SCAN can give a metal moments that are too large, or that the real one lacks, and can choose the wrong order."], "values": {"filled_shells": {"Fe 3d": {"electrons_per_atom": 7.1, "centre_eV": -1.93, "lower_mark_eV": -4.1, "upper_mark_eV": -0.7}, "Co 3d": {"electrons_per_atom": 8.0, "centre_eV": -2.37, "lower_mark_eV": -4.2, "upper_mark_eV": -1.3}, "Ge 4s": {"electrons_per_atom": 1.6, "centre_eV": -8.43, "lower_mark_eV": -11.0, "upper_mark_eV": -4.3}, "Ge 4p": {"electrons_per_atom": 2.5, "centre_eV": -3.38, "lower_mark_eV": -8.1, "upper_mark_eV": -1.1}}, "states_at_the_fermi_level_per_eV_per_atom": 0.2, "mean_states_per_eV_per_atom_in_ranges_from_the_fermi_level": {"−1.5 to 0 eV": 0.67, "−0.3 to 0 eV": 0.25, "0 to 0.3 eV": 0.18, "0 to 1.5 eV": 0.41}, "shares_at_the_fermi_level_percent": {"Ge 4p": 38, "Fe 3d": 37, "Co 3d": 18, "Ge 4s": 6, "the rest": 2}, "states_at_the_fermi_level_per_eV_per_atom_of_its_element": {"Fe 3d": 0.45, "Co 3d": 0.21, "Ge 4s": 0.018, "Ge 4p": 0.11}}, "structure": {"cell": {"a": 8.13, "b": 8.111, "c": 3.019}, "sites": [["Fe", "2a", 0, 0, 0], ["Co", "2c", 0.5, 0, 0.5], ["Ge", "4g", 0.2818, 0, 0], ["Ge", "4j", 0, 0.2167, 0.5]], "relaxed_in": "r²SCAN", "starting_structure": "a calculated one from the Alexandria database"}, "ground_state": {"method": "r²SCAN", "program": "our DFT code", "energy_above_hull_meV_per_atom": 191, "magnetic_order": "ferromagnetic"}, "notes_on_the_results": {"notes": ["Within 1.5 eV of the Fermi level the density of states, per eV and atom and averaged over about 0.1 eV, is highest (1.43) at the lower end of that range. Within 1.5 eV of the Fermi level it is lowest (0.17) at +0.30 eV."]}, "run_times": {"this_property": ["Our DFT code, r²SCAN single point with density of states (6 atoms, 432 k-points, 3,168-point k-mesh for the density of states, spin-polarised): 51 s on 16 vCPUs (AMD EPYC)."]}}